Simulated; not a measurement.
{"formula": "Tl2InSe3", "space_group": "C2/c", "property": "relaxed structure and formation energy", "method": {"name": "r²SCAN+rVV10", "program": "our DFT code"}, "notes": ["A learned potential took the relaxation's first steps, and DFT finished it. No distortion of lower symmetry was looked for, except any that an order of spins or orbitals brings, so the crystal may be unstable against one.", "The values with spin–orbit coupling rest on a further run, with no atom moved. All the others leave it out. In our tests on six compounds, our DFT code and VASP differed by 0.01 eV per atom on average in the coupling's effect on the formation energy.", "The hull is built from a list of measured and predicted phases of these elements, in the same method. Most of those were relaxed by a learned potential and then loosely by DFT, which in a few left the potential's cell as it was.", "Without spin–orbit coupling, which lowers free atoms of Tl, Pb, Bi and Po, the cohesive energy is too high.", "The states at the Fermi level are averaged over about 0.1 eV.", "A label such as Se1 counts that element's sites, in the structure's order.", "The formation energy is relative to hcp Tl, fcc In and trigonal Se.", "Our list of phases has no other structure of this formula, so none was compared."], "structure": {"cell": {"a": 13.458, "b": 6.37, "c": 7.99, "beta": 107.27}, "sites": [["Tl", "8f", 0.1722, 0.0033, 0.0857], ["In", "4e", 0, 0.4309, 0.25], ["Se", "4e", 0, 0.0105, 0.25], ["Se", "8f", 0.1406, 0.5003, 0.0706]], "relaxed_in": "r²SCAN+rVV10", "before_relaxation": {"source": "a calculated one from the Alexandria database", "space_group": "C2/c", "cell": {"a": 13.581, "b": 6.578, "c": 8.126, "beta": 107.39}, "sites": [["Tl", "8f", 0.1721, 0.0047, 0.0857], ["In", "4e", 0, 0.4263, 0.25], ["Se", "4e", 0, 0.0172, 0.25], ["Se", "8f", 0.1404, 0.4998, 0.0704]]}}, "values": {"formation_energy_eV_per_atom": -0.502, "energy_above_hull_meV_per_atom": 65, "cohesive_energy_eV_per_atom": 3.08, "band_gap_eV": 0.0, "states_at_fermi_level_per_eV_per_atom": 0.31, "unenhanced_sommerfeld_coefficient_mJ_per_K2_per_mol_of_atoms": 0.74, "density_g_per_cm3": 7.72, "volume_Å3_per_atom": 27.25, "magnetic_order": "none", "formation_energy_with_spin_orbit_eV_per_atom": -0.466, "band_gap_with_spin_orbit_eV": 0.0, "states_at_fermi_level_with_spin_orbit_per_eV_per_atom": 0.31, "dimensions_of_bonding": 3, "is_polar": false, "nearest_neighbours_Å": {"In–Se": 2.68, "Tl–Se": 2.98}, "neighbours": {"Tl": "6 Se at 2.98 to 3.23 Å [TlSe₆ octahedron, angles 79 to 98°]", "In": "5 Se (1 at 2.68 and 4 at 2.73 Å) [InSe₅ square pyramid]", "Se1": "1 In at 2.68 Å and 4 Tl at 2.98 Å", "Se2": "2 In at 2.73 Å (97° apart) and 4 Tl (2 at 3.13, 1 at 3.19 and 1 at 3.23 Å)"}, "shortest_distances_of_other_pairs_Å": {"Tl–Tl": 4.0}, "lowest_mixture_of_other_formulas": [{"formula": "TlInSe2", "space_group": "I4/mcm", "share_of_atoms": 0.667, "formation_energy_eV_per_atom": -0.666, "structure_is_from": "the Materials Project"}, {"formula": "TlSe", "space_group": "I4/mcm", "share_of_atoms": 0.333, "formation_energy_eV_per_atom": -0.371, "structure_is_from": "the Materials Project"}], "energy_above_that_mixture_meV_per_atom": 65}, "notes_on_the_results": {"notes": ["Through its 6 Se, Tl shares edges with 7 Tl and 3 In, and corners with 4 Tl (Tl–Se–Tl 165 to 178°) and 4 In. Through its 5 Se, In shares edges with 6 Tl and 2 In, and corners with 8 Tl.", "No moments survive from a start with parallel spins."], "on_the_method": {"known_error": "On compounds with a large volume per atom in our tests, it missed measured formation enthalpies by 0.06 eV per atom and volumes by 1.7% on average. Its competing phases and elements may have used any of our builds. Put on one zero, their energies agreed within 0.13 meV per atom in nine of ten, but about one magnetic run in fifty ended in another state."}}, "run_times": {"relaxation_and_ground_state": ["The learned potential PET-MAD, first guess at the structure, which DFT may not use (12 atoms): 14 s on 4 vCPUs (AMD EPYC).", "Our DFT code, r²SCAN+rVV10 single point (12 atoms, 30 k-points, spin-polarised): 26 s on 4 vCPUs (Intel Xeon).", "Our DFT code, r²SCAN+rVV10 single point, 2 runs (12 atoms, 120 k-points, light settings): 10 s and 12 s (spin-polarised) on 16 vCPUs (Intel Xeon).", "Our DFT code, r²SCAN+rVV10 relaxation, 2 runs (12 atoms): 12 s (120 k-points, 7 steps) and 21 s (300 k-points, 4 steps) on 16 vCPUs.", "Our DFT code, r²SCAN+rVV10 single point with band energies (12 atoms, 135 k-points, bands at 218 k-points): 22 s on 16 vCPUs (Intel Xeon).", "Our DFT code, r²SCAN+rVV10 single point with density of states (12 atoms, 60 k-points, 480-point k-mesh for the density of states): 24 s on 16 vCPUs (Intel Xeon).", "Our DFT code, r²SCAN+rVV10+SOC single point with density of states (12 atoms, 60 k-points, 480-point k-mesh for the density of states): 59 s on 16 vCPUs (Intel Xeon).", "Together these used 45 vCPU-minutes."]}}